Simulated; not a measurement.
{"property": "formation energy and charge levels of a defect in a 2D semiconductor or insulator", "host": "monolayer SnSe₂ (1T)", "formula": "SnSe2", "defect": "Zn on a site of Sn", "symbol": "Zn_Sn", "series": ["Atoms on a site of Sn, in monolayer SnSe₂, with what is put in changing", "Monolayers with Zn on the site of a cation, with the host changing"], "method": "Plane-wave PAW DFT in our DFT code, on a free-standing monolayer that repeats only in its plane, with no symmetry and no vibrations. r²SCAN+rVV10 made 87 rough relaxations in a cell of 36 sites at one k-point, from different sites, remade bonds, random moves and net spins, and from the lowest neutral shapes among 120 relaxations in the learned potential PET-MAD and in another. r²SCAN+rVV10 relaxed the lowest few at each charge in the main cell of 108 sites at Γ, and HSE06, which has no dispersion here, relaxed the lowest few of those, and each charge's shape at the next. r²SCAN+rVV10 also tried HSE06's lowest. rev-vdW-DF2 relaxed only r²SCAN+rVV10's lowest, or failing that HSE06's. Each of these three functionals has its own lattice, which is held. Forces were brought under 0.025 eV/Å. The charges from −2 to +2 were tried. The screened hybrid is a single point on HSE06's structure. It is r²SCAN with a share of exact exchange that follows the sheet's calculated screening, from 10% at short range to 100% at long range. Spin–orbit coupling is only in the values that name it, which are single points with any moment along the normal. Each listed charge's lowest state in the main cell was tested by our DFT code's search for lower electronic states. A charged cell is corrected to a lone defect by our own form of the dielectric-slab correction (after Komsa and others, Phys. Rev. X 4, 031044), with r²SCAN+rVV10's static polarisabilities and the far atoms' potentials.", "lab_check_and_known_error": "This kind missed its lab check for levels, sites and ionisation energies, and passed it for the type of doping. The levels were measured by tunnelling in Mo and W dichalcogenides on substrates, while these sheets are free, and are themselves uncertain by 0.1 to 0.35 eV. With spin–orbit shifts added, HSE06's one-electron levels missed 21 measured depths by 0.30 eV on average (14% of the gap, against a mark of 10%), mostly by being shallower, and ordered 87% of clearly different pairs rightly. Its charge transition levels missed 12 by 0.29 eV (15%), the screened hybrid's by 0.27 (14%), and both ordered only 55% rightly. HSE06 had the measured type of doping in 24 of 26 cases, and the site, shape or spin in 10 of 14, some of them measured on thicker crystals, and two hosts' ionisation energies missed by 3% on average. Before doubtful measurements were set aside those were 25 of 29, 10 of 15 and, for three hosts, 6%. No formation energy was checked against a measurement. In r²SCAN+rVV10, and mostly in Mo and W dichalcogenides, a cell about twice as large moved formation energies and levels by 0.02 eV on average (under 1% of the mean energy or gap), though a shallow carrier's can move by 0.2. In that functional VASP repeated 49 formation energies to 0.02 eV on average (0.7% of their mean size), and 99 levels to under 0.01 eV (0.3% of the gap). In 59 cases from across this kind, a search with three times the starts found an HSE06 state that was over 0.1 eV lower (4% of a typical gap) at 10 of 195 charges, by up to 0.85 eV, though at none in a Mo or W dichalcogenide.", "definitions": "A defect counts as named while its guests stay near their sites and no other atom leaves its own by most of a bond. Other defects of the same atoms, such as swaps, weren't searched in full. Charge transition levels are thermodynamic, between the lowest shapes and spins found at each charge, and include the weakly screened energy of charging a sheet in vacuum. Of the band gaps, only the screened hybrid's and G₀W₀'s have that energy too, so a level just beyond another method's edge (a negative depth) can be inside a free sheet's gap. The screened hybrid's depths can be a few tenths of an eV too large, as its gap is mostly wider than G₀W₀'s and lacks spin–orbit coupling. A substrate or a dielectric would narrow the gap, and make donors and acceptors shallower. A carrier spreads over the cell if its mean weight on the outer half of the atoms is over 60% of that on all. A charge that is only such a carrier isn't counted, and a method that doesn't hold a charge has no value for its levels. A defect that is positive at mid-gap acts as a donor, and one that is negative as an acceptor, while a neutral one may still be a deep trap. There two charges are given where a level lies within 0.1 eV, and a neutral defect's spread carrier counts as given up. The screening length is 2π times the in-plane polarisability. One-electron levels are Kohn–Sham eigenvalues above that method's valence band, aligned by the far atoms with no charge correction. They're among the ten bands on either side of the last filled one, less those that spread over the cell. Without spin or spin–orbit coupling each holds two electrons. HSE06's solid reservoirs have r²SCAN+rVV10's cells, which are scaled to its own minimum unless they hold layers, chains or molecules. In a limit that is rich in one of the host's elements, the monolayer sets the other's, and no further compound is considered. A method in which the monolayer is unstable against its elements has no such limits. Heights count from the bent sheet, and nearest atoms are in Å from the defect's middle, with z along the normal. Moments are Hirshfeld's. A small v is a vacancy.", "notes": ["In the screened hybrid the charge +1 is stable over less than 0.15 eV, which is within the method's error.", "In HSE06 the charge -2 is stable over less than 0.15 eV, which is within the method's error."], "host_values": {"lattice_constants_Å": {"HSE06": [3.823], "r²SCAN+rVV10": [3.815], "rev-vdW-DF2": [3.848]}, "bonds_in_HSE06_Å": {"Sn–Se": [2.7]}, "band_gap_eV": {"HSE06": 1.52, "screened hybrid": 2.36, "r²SCAN+rVV10": 1.1, "rev-vdW-DF2": 0.71, "r²SCAN+rVV10 with spin–orbit coupling": 1.08, "G₀W₀ from r²SCAN, on HSE06's structure": 2.19}, "valence_band_from_the_vacuum_eV": {"HSE06": -6.58, "screened hybrid": -7.05, "r²SCAN+rVV10": -6.34, "rev-vdW-DF2": -6.17, "r²SCAN+rVV10 with spin–orbit coupling": -6.29}, "static_screening_length_in_r²SCAN+rVV10_Å": 57.8, "carriers_trapped_by_the_perfect_sheet": {"about": "In the same cells and methods, the sheet with no defect was searched for a pair of holes or of electrons that traps itself, from joined atoms and broken bonds, and in HSE06 for a single carrier, from a few distortions. A positive depth means that they are lower trapped than in the band, and a negative one that the state is metastable. No barrier to trapping was calculated, and none of this was checked against a measurement.", "states": [{"carriers": "two holes", "structure_in_HSE06": "Of the host's atoms, these have drawn together: Se–Se from 3.82 to 2.39 Å. Of the host's atoms, these have drawn apart: Se–Sn from 2.70 to 3.85 Å (×2). The sheet bends by 0.2 Å across the cell.", "transition": "(+2/0)", "above_the_valence_band_eV": {"HSE06": -0.08, "screened hybrid": 0.24, "r²SCAN+rVV10": -0.44}}]}, "formation_energy_eV_per_formula_unit": {"HSE06": -1.22, "r²SCAN+rVV10": -1.11, "rev-vdW-DF2": -0.81}}, "formation_energy_when_neutral_eV": {"from hcp Zn and α-Sn": {"HSE06": 0.96, "r²SCAN+rVV10": 1.23, "rev-vdW-DF2": 0.86}, "on the two limits": "They are lower bounds, since a guest's own compounds with the host's elements may form first, which can raise them by several eV.", "Sn-rich, with Zn from hcp Zn": {"HSE06": 0.96, "r²SCAN+rVV10": 1.23, "rev-vdW-DF2": 0.86}, "Se-rich, with Zn from hcp Zn": {"HSE06": -0.26, "r²SCAN+rVV10": 0.12, "rev-vdW-DF2": 0.05}}, "charge_with_the_Fermi_level_at_mid_gap": {"HSE06": "+1 or 0", "screened hybrid": "+1 or 0", "r²SCAN+rVV10": "+1 or 0", "rev-vdW-DF2": "+1"}, "charges_stable_within_the_gap": {"HSE06": [2, 1, 0, -2], "screened hybrid": [2, 1, 0, -2]}, "charge_transition_levels": [{"transition": "(+2/+1)", "caution": "Some of these results are doubtful; see the notes after them.", "from_the_vacuum_eV": {"HSE06": -5.97, "screened hybrid": -6.01, "r²SCAN+rVV10": -6.15, "rev-vdW-DF2": -6.33, "r²SCAN+rVV10 with spin–orbit coupling": -6.13}, "above_the_valence_band_eV": {"HSE06": 0.61, "screened hybrid": 1.03, "r²SCAN+rVV10": 0.19, "rev-vdW-DF2": -0.16, "r²SCAN+rVV10 with spin–orbit coupling": 0.16}, "below_the_conduction_band_eV": {"HSE06": 0.91, "screened hybrid": 1.33, "r²SCAN+rVV10": 0.91, "rev-vdW-DF2": 0.87, "r²SCAN+rVV10 with spin–orbit coupling": 0.92}, "notes_on_the_results": {"caution": ["A carrier spreads over the cell, so this is a shallow, band-like level whose depth is mostly set by the cell's size, above all in the screened hybrid. In r²SCAN+rVV10 it moves by +0.14 eV from Γ to the zone's boundary. At the charge +1 the same atoms were 0.7 eV lower as another defect, in r²SCAN+rVV10's rough search, though against the neutral state the counted one then gained most of that in the main cell."]}}, {"transition": "(+1/0)", "caution": "Some of these results are doubtful; see the notes after them.", "from_the_vacuum_eV": {"HSE06": -5.77, "screened hybrid": -5.92, "r²SCAN+rVV10": -5.77, "rev-vdW-DF2": -5.63, "r²SCAN+rVV10 with spin–orbit coupling": -5.77}, "above_the_valence_band_eV": {"HSE06": 0.81, "screened hybrid": 1.13, "r²SCAN+rVV10": 0.57, "rev-vdW-DF2": 0.54, "r²SCAN+rVV10 with spin–orbit coupling": 0.52}, "below_the_conduction_band_eV": {"HSE06": 0.72, "screened hybrid": 1.23, "r²SCAN+rVV10": 0.53, "rev-vdW-DF2": 0.17, "r²SCAN+rVV10 with spin–orbit coupling": 0.55}, "notes_on_the_results": {"caution": ["A carrier spreads over the cell at one of the two charges, so this value depends on the cell's size. In r²SCAN+rVV10 it moves by -0.10 eV from Γ to the zone's boundary. At the charge +1 the same atoms were 0.7 eV lower as another defect, in r²SCAN+rVV10's rough search, though against the neutral state the counted one then gained most of that in the main cell."]}}, {"transition": "(0/-1)", "from_the_vacuum_eV": {"HSE06": -4.95, "screened hybrid": -5.17, "r²SCAN+rVV10": -5.24, "rev-vdW-DF2": -5.03, "r²SCAN+rVV10 with spin–orbit coupling": -5.24}, "above_the_valence_band_eV": {"HSE06": 1.63, "screened hybrid": 1.88, "r²SCAN+rVV10": 1.1, "rev-vdW-DF2": 1.14, "r²SCAN+rVV10 with spin–orbit coupling": 1.05}, "below_the_conduction_band_eV": {"HSE06": -0.1, "screened hybrid": 0.49, "r²SCAN+rVV10": 0.01, "rev-vdW-DF2": -0.43, "r²SCAN+rVV10 with spin–orbit coupling": 0.02}, "notes_on_the_results": {"caution": ["In HSE06 the charge -1 is never the lowest (negative U)."]}}, {"transition": "(-1/-2)", "from_the_vacuum_eV": {"HSE06": -5.21, "screened hybrid": -5.23, "r²SCAN+rVV10": -5.03, "rev-vdW-DF2": -4.96, "r²SCAN+rVV10 with spin–orbit coupling": -5.03}, "above_the_valence_band_eV": {"HSE06": 1.36, "screened hybrid": 1.82, "r²SCAN+rVV10": 1.3, "rev-vdW-DF2": 1.21, "r²SCAN+rVV10 with spin–orbit coupling": 1.27}, "below_the_conduction_band_eV": {"HSE06": 0.16, "screened hybrid": 0.54, "r²SCAN+rVV10": -0.2, "rev-vdW-DF2": -0.5, "r²SCAN+rVV10 with spin–orbit coupling": -0.19}, "notes_on_the_results": {"caution": ["In HSE06 the charge -1 is never the lowest (negative U)."]}}, {"transition": "(0/-2)", "from_the_vacuum_eV": {"HSE06": -5.08, "screened hybrid": -5.2, "r²SCAN+rVV10": -5.14, "rev-vdW-DF2": -5.0, "r²SCAN+rVV10 with spin–orbit coupling": -5.13}, "above_the_valence_band_eV": {"HSE06": 1.5, "screened hybrid": 1.85, "r²SCAN+rVV10": 1.2, "rev-vdW-DF2": 1.18, "r²SCAN+rVV10 with spin–orbit coupling": 1.16}, "below_the_conduction_band_eV": {"HSE06": 0.03, "screened hybrid": 0.51, "r²SCAN+rVV10": -0.1, "rev-vdW-DF2": -0.47, "r²SCAN+rVV10 with spin–orbit coupling": -0.08}}], "agreement_of_the_methods": "HSE06, r²SCAN+rVV10 and rev-vdW-DF2 agree on the sign of the formation energy from the elements, and span 0.37 eV, or 30% of the largest. HSE06, screened hybrid, r²SCAN+rVV10 and rev-vdW-DF2 agree on its charge at mid-gap, though a level lies close to there. From the vacuum, the 4 functionals' (+2/+1) levels span 0.36 eV, or 24% of HSE06's gap. From the vacuum, the 4 functionals' (+1/0) levels span 0.29 eV, or 19% of HSE06's gap. From the vacuum, the 4 functionals' (0/-1) levels span 0.29 eV, or 19% of HSE06's gap. From the vacuum, the 4 functionals' (-1/-2) levels span 0.27 eV, or 18% of HSE06's gap. From the vacuum, the 4 functionals' (0/-2) levels span 0.20 eV, or 13% of HSE06's gap.", "states": [{"charge": 2, "method": "HSE06", "net_spin_μB": 0, "structure": "One Se lies 1.56 Å along the normal and 0.05 Å sideways from a site of Sn, with 2 Se at 2.36 Å and 1 Zn at 2.53 Å. From it, that site's other neighbours are 3 Se at 3.95 Å. One Zn lies 0.96 Å along the normal from a site of Sn, with 4 Se at 2.42 (×3) and 2.53 Å. A site of Se is empty, and around it Sn–Sn is 4.31 Å, against 3.82 Å in the perfect sheet. Those two sites are 2.70 Å apart. The sheet bends by 0.2 Å across the cell.", "Bader_charges_e": ["Se -0.07", "Zn +0.81"], "one_electron_levels_in_the_gap_eV": {"HSE06": [], "r²SCAN+rVV10 with spin–orbit coupling": []}, "charge_correction_eV": 2.2, "nearest_atoms": ["Se -0.61 -0.35 -1.48", "Zn -0.65 -0.38 1.05", "Se -2.71 0.68 -1.76", "Se -0.76 -2.69 -1.76", "Se -2.67 -1.54 1.66", "Se 1.34 -1.58 1.73", "Se -0.70 1.94 1.74", "Sn 3.38 -0.53 0.43", "Sn 1.23 3.20 0.43", "Se 3.07 3.96 -1.34", "Se 3.14 -2.47 -1.39", "Se 4.96 0.69 -1.35", "Se -0.57 3.95 -1.39", "Sn -2.63 -3.70 0.08", "Sn -4.52 -0.43 0.08", "Sn 1.30 -3.72 0.11", "Sn -2.58 2.99 0.12", "Se 3.09 1.78 1.71"], "next_states_found": [{"higher_by_eV": {"HSE06": 0.78}, "net_spin_μB": 0, "structure": "One Zn lies 0.60 Å along the normal and 0.42 Å sideways from a site of Sn, with 4 Se at 2.45, 2.48 (×2) and 2.49 Å. From it, that site's other neighbours are 2 Se at 4.12 Å. Of the host's atoms, these have drawn together: Se–Se from 3.82 to 2.36 Å (×2). Of the host's atoms, these have drawn apart: Se–Sn from 2.70 to 3.19 Å, Se–Sn from 2.70 to 3.21 Å, Se–Sn from 2.70 to 3.73 Å and Se–Sn from 2.70 to 3.74 Å. The sheet bends by 0.4 Å across the cell."}]}, {"charge": 1, "method": "HSE06", "net_spin_μB": 1, "structure": "One Se lies 1.57 Å along the normal and 0.06 Å sideways from a site of Sn, with 2 Se at 2.37 Å and 1 Zn at 2.53 Å. From it, that site's other neighbours are 3 Se at 3.94 and 3.96 (×2) Å. One Zn lies 0.96 Å along the normal from a site of Sn, with 4 Se at 2.41 (×3) and 2.53 Å. A site of Se is empty, and around it Sn–Sn is 4.29 Å, against 3.82 Å in the perfect sheet. Those two sites are 2.70 Å apart. The sheet bends by 0.2 Å across the cell.", "Bader_charges_e": ["Se -0.08", "Zn +0.81"], "electrons_spread_over_the_cell": 1, "one_electron_levels_in_the_gap_eV": {"HSE06": [], "r²SCAN+rVV10 with spin–orbit coupling": ["0.90: filled"]}, "charge_correction_eV": 0.58, "nearest_atoms": ["Se -0.61 -0.35 -1.47", "Zn -0.64 -0.37 1.06", "Se -0.74 -2.70 -1.73", "Se -2.71 0.71 -1.73", "Se -0.70 1.94 1.76", "Se 1.33 -1.58 1.77", "Se -2.67 -1.54 1.67", "Sn 1.22 3.18 0.43", "Sn 3.37 -0.53 0.44", "Se -0.56 3.96 -1.39", "Se 3.15 -2.47 -1.39", "Se 4.96 0.66 -1.35", "Se 3.05 3.97 -1.35", "Sn -4.52 -0.42 0.10", "Sn -2.63 -3.70 0.10", "Sn -2.58 2.98 0.12", "Sn 1.29 -3.72 0.13", "Se 3.08 1.78 1.73"], "next_states_found": [{"higher_by_eV": {"HSE06": 0.67}, "net_spin_μB": 1, "structure": "One Zn lies 0.63 Å along the normal and 0.47 Å sideways from a site of Sn, with 4 Se at 2.45, 2.48 and 2.50 (×2) Å. From it, that site's other neighbours are 2 Se at 3.25 and 4.13 Å. Around a taken site of Sn, Se–Se has closed from 3.83 to 3.26 Å. Of the host's atoms, these have drawn together: Se–Se from 3.82 to 2.36 Å. Of the host's atoms, these have drawn apart: Se–Sn from 2.70 to 3.23 Å and Se–Sn from 2.70 to 3.75 Å. The sheet bends by 0.4 Å across the cell."}, {"higher_by_eV": {"HSE06": 0.71}, "net_spin_μB": 1, "structure": "One Zn lies 0.62 Å along the normal and 0.39 Å sideways from a site of Sn, with 4 Se at 2.45, 2.47 and 2.50 (×2) Å. From it, that site's other neighbours are 2 Se at 3.46 and 4.10 Å. Of the host's atoms, these have drawn together: Se–Se from 3.82 to 2.36 Å. Of the host's atoms, these have drawn apart: Se–Sn from 2.70 to 3.21 Å and Se–Sn from 2.70 to 3.71 Å. The sheet bends by 0.3 Å across the cell."}]}, {"charge": 0, "method": "HSE06", "net_spin_μB": 0, "structure": "One Se lies 0.13 Å inwards and 1.32 Å sideways from a site of Se, with 1 Se at 2.35 Å, 1 Zn at 2.51 Å and 1 Sn at 2.93 Å. From it, that site's other neighbours are 1 Sn at 4.01 Å. One Zn lies 0.90 Å along the normal and 0.19 Å sideways from a site of Sn, with 4 Se at 2.45 (×2) and 2.50 (×2) Å. From it, that site's other neighbours are 2 Se at 3.43 and 3.67 Å. Those two sites are 2.70 Å apart.", "Bader_charges_e": ["Se -0.35", "Zn +0.84"], "one_electron_levels_in_the_gap_eV": {"HSE06": ["0.33: filled, 91% on Se, 8% on Sn"], "r²SCAN+rVV10 with spin–orbit coupling": ["0.35 (×2): filled"]}, "nearest_atoms": ["Se -0.28 0.23 -1.33", "Zn -0.76 -0.60 0.99", "Se -2.56 0.70 -1.62", "Se -2.76 -1.85 1.61", "Se 1.13 -1.95 1.79", "Se -0.97 1.73 1.89", "Sn 0.77 2.59 0.05", "Se -0.83 -3.20 -1.59", "Sn 3.13 -0.94 0.44", "Se 2.78 3.55 -1.54", "Se 2.77 1.42 1.52", "Se -0.99 3.87 -1.47", "Se 4.75 0.26 -1.42", "Se 2.94 -2.84 -1.39", "Sn -4.62 -0.76 0.11", "Sn -2.70 -4.03 -0.02", "Sn 0.96 -4.05 0.07", "Sn -2.81 2.69 0.22"], "next_states_found": [{"higher_by_eV": {"HSE06": 0.14}, "net_spin_μB": 0, "structure": "One Se lies 0.20 Å outwards and 1.07 Å sideways from a site of Se, with 1 Se at 2.36 Å and 2 Sn at 2.68 and 2.94 Å. One Zn lies 0.40 Å sideways from a site of Sn, with 4 Se at 2.50 (×3) and 2.63 Å. From it, that site's other neighbours are 1 Se at 3.11 Å. Those two sites are 2.70 Å apart. Of the host's atoms, these have drawn apart: Se–Sn from 2.70 to 3.32 Å and Se–Sn from 2.70 to 3.57 Å. The sheet bends by 0.3 Å across the cell."}, {"higher_by_eV": {"HSE06": 0.29}, "net_spin_μB": 0, "structure": "One Se lies 1.58 Å along the normal and 0.05 Å sideways from a site of Sn, with 2 Se at 2.37 Å and 1 Zn at 2.53 Å. From it, that site's other neighbours are 3 Se at 3.93 and 3.97 (×2) Å. One Zn lies 0.95 Å along the normal from a site of Sn, with 4 Se at 2.41 (×3) and 2.53 Å. A site of Se is empty, and around it Sn–Sn is 4.28 Å, against 3.82 Å in the perfect sheet. Those two sites are 2.70 Å apart. The sheet bends by 0.2 Å across the cell."}]}, {"charge": -1, "method": "HSE06", "net_spin_μB": 1, "structure": "One Zn lies on a site of Sn, with 6 Se at 2.62 (×4) and 2.79 (×2) Å.", "largest_moments_μB": ["Se 0.21", "Se 0.20", "Se 0.20", "Se 0.20"], "Bader_charges_e": ["Zn +0.87"], "one_electron_levels_in_the_gap_eV": {"HSE06": ["0.21: up, filled, 91% on Se, 6% on Sn", "0.30: down, filled, 91% on Se, 5% on Sn", "0.72: down, empty, 90% on Se, 6% on Zn"], "r²SCAN+rVV10 with spin–orbit coupling": ["0.09 (×2): filled", "0.15: filled", "0.27: filled", "0.34: filled", "0.44: empty"]}, "charge_correction_eV": 0.57, "nearest_atoms": ["Zn 0.00 0.00 -0.01", "Se -0.04 2.16 1.48", "Se 0.04 -2.15 -1.49", "Se -1.89 -1.04 1.49", "Se 1.88 1.05 -1.50", "Se 1.94 -1.12 1.65", "Se -1.94 1.12 -1.67", "Sn -1.88 -3.25 0.00", "Sn 1.88 3.25 -0.01", "Sn 1.90 -3.24 0.11", "Sn -1.91 3.24 -0.12", "Sn 3.76 -0.02 0.11", "Sn -3.76 0.03 -0.12"]}, {"charge": -2, "method": "HSE06", "net_spin_μB": 0, "structure": "One Zn lies on a site of Sn, with 6 Se at 2.71 Å.", "Bader_charges_e": ["Zn +0.93"], "one_electron_levels_in_the_gap_eV": {"HSE06": ["0.41 (×2): filled, 91% on Se, 5% on Sn"], "r²SCAN+rVV10 with spin–orbit coupling": ["0.14 (×2): filled", "0.47 (×4): filled"]}, "charge_correction_eV": 2.25, "nearest_atoms": ["Zn 0.00 0.00 0.00", "Se 1.91 1.11 -1.56", "Se 0.00 -2.21 -1.56", "Se -1.91 -1.10 1.56", "Se -1.92 1.11 -1.56", "Se 1.92 -1.11 1.56", "Se 0.00 2.21 1.57", "Sn -1.86 3.22 0.00", "Sn 1.86 3.23 0.00", "Sn -3.72 0.00 0.00", "Sn 1.86 -3.22 0.00", "Sn 3.72 0.00 0.00", "Sn -1.86 -3.22 0.00"]}], "lowest_neutral_shapes_of_the_search": [{"method": "r²SCAN+rVV10, roughly, in the small cell", "above_the_lowest_eV": 0.0, "net_spin_μB": 0, "structure": "One Se lies 0.18 Å inwards and 1.32 Å sideways from a site of Se, with 1 Se at 2.37 Å, 1 Zn at 2.50 Å and 1 Sn at 2.95 Å. From it, that site's other neighbours are 1 Sn at 3.93 Å. One Zn lies 0.94 Å along the normal and 0.16 Å sideways from a site of Sn, with 4 Se at 2.44 (×2), 2.46 and 2.50 Å. From it, that site's other neighbours are 2 Se at 3.44 and 3.66 Å. Those two sites are 2.71 Å apart."}, {"method": "r²SCAN+rVV10, roughly, in the small cell", "above_the_lowest_eV": 0.09, "net_spin_μB": 0, "structure": "One Zn lies 0.50 Å along the normal and 0.32 Å sideways from a site of Sn, with 4 Se at 2.46 (×2), 2.51 and 2.55 Å. From it, that site's other neighbours are 2 Se at 3.32 and 3.90 Å. Of the host's atoms, these have drawn together: Se–Se from 3.82 to 2.40 Å. Of the host's atoms, these have drawn apart: Se–Sn from 2.71 to 3.68 Å. The sheet bends by 0.1 Å across the cell."}, {"method": "r²SCAN+rVV10, roughly, in the small cell", "above_the_lowest_eV": 0.1, "net_spin_μB": 0, "structure": "One Zn lies 0.23 Å along the normal and 0.30 Å sideways from a site of Sn, with 5 Se at 2.48, 2.51, 2.53, 2.72 and 2.82 Å. From it, that site's other neighbours are 1 Se at 3.85 Å. Of the host's atoms, these have drawn together: Se–Se from 3.82 to 2.40 Å. Of the host's atoms, these have drawn apart: Se–Sn from 2.71 to 3.70 Å."}, {"method": "r²SCAN+rVV10, roughly, in the small cell", "above_the_lowest_eV": 0.48, "net_spin_μB": 2, "structure": "One Zn lies on a site of Sn, with 6 Se at 2.61 (×2), 2.65 (×2) and 2.66 (×2) Å."}], "run_times": ["r²SCAN+rVV10 single point in our DFT code (36 atoms): 18 s on 4 vCPUs (AMD EPYC).", "r²SCAN+rVV10 rough relaxations of the search, up to eight in turn, in our DFT code, 18 runs (36 atoms): 29 to 965 s each on 4 vCPUs (AMD EPYC, Intel Xeon).", "relaxations with a learned potential, and not DFT (36 atoms): 14 s on one shared H100.", "relaxations with the learned potential PET-MAD, and not DFT (36 atoms): 105 s on 16 vCPUs (AMD EPYC).", "r²SCAN+rVV10 single point in our DFT code, 7 runs (108 atoms): 45 to 149 s each on 16 vCPUs (AMD EPYC, Intel Xeon).", "r²SCAN+rVV10 relaxation in our DFT code, 10 runs (108 atoms): 82 to 670 s each on 16 vCPUs (AMD EPYC, AMD EPYC 9755, Intel Xeon).", "HSE06 single point in our DFT code (108 atoms): 14 s on one H200.", "HSE06 relaxation in our DFT code, 10 runs (108 atoms): 13 to 34 s each on one H200.", "HSE06 relaxation in our DFT code, 5 runs (108 atoms): 214 to 648 s each on 16 vCPUs (AMD EPYC, AMD EPYC 9755, Intel Xeon).", "HSE06 search for a lower electronic state in our DFT code, 4 runs (108 atoms): 31 to 37 s each on one H200.", "r²SCAN+rVV10 search for a lower electronic state in our DFT code, 5 runs (108 atoms): 130 to 431 s each on 16 vCPUs (AMD EPYC, Intel Xeon).", "screened hybrid single point in our DFT code (108 atoms): 36 s on one H200.", "screened hybrid single point with a search for a lower electronic state in our DFT code, 4 runs (108 atoms): 46 to 113 s each on one H200.", "rev-vdW-DF2 single point in our DFT code (108 atoms): 47 s on 16 vCPUs (AMD EPYC).", "rev-vdW-DF2 relaxation with a search for a lower electronic state in our DFT code, 5 runs (108 atoms): 89 to 460 s each on 16 vCPUs (AMD EPYC, Intel Xeon).", "r²SCAN+rVV10 spin–orbit single point in our DFT code (108 atoms): 14 s on one H200.", "r²SCAN+rVV10 spin–orbit single point with a search for a lower electronic state in our DFT code, 4 runs (108 atoms): 12 to 31 s each on one H200.", "HSE06 search for a lower electronic state in our DFT code, in which at least one calculation stopped for want of memory (108 atoms): 5,548 s on 16 vCPUs (Intel Xeon).", "HSE06 search for a lower electronic state in our DFT code (108 atoms): 596 s on 60 vCPUs (AMD EPYC).", "screened hybrid single point with a search for a lower electronic state in our DFT code (108 atoms): 1,279 s on 32 vCPUs (AMD EPYC).", "r²SCAN+rVV10 spin–orbit single point with a search for a lower electronic state in our DFT code (108 atoms): 138 s on 32 vCPUs (AMD EPYC)."]}